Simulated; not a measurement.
{"formula": "Ta5Al3C", "space_group": "P6_3/mcm", "property": "relaxed structure and formation energy", "method": {"name": "r²SCAN", "program": "dft", "known_error": "On alloys and other crystals with few anions or none in our tests, it missed measured formation enthalpies by 0.05 eV per atom and volumes by 1.5% on average. Its competing phases and elements may have used one too. Put on one zero, their energies agreed within 0.13 meV per atom in nine of ten, but about one magnetic run in fifty ended in another state."}, "notes": ["A learned potential took the relaxation's first steps, and DFT finished it. No distortion of lower symmetry was looked for, except any that an order of spins or orbitals brings, so the crystal may be unstable against one.", "The values with spin–orbit coupling rest on a further run, with no atom moved. All the others leave it out.", "The hull is built from a list of measured and predicted phases of these elements, in the same method. Most of those were relaxed by a learned potential and then loosely by DFT, which in a few left the potential's cell as it was.", "In our tests the cohesive energies of 22 transition metals missed by 0.4 eV per atom on average, and a compound carries its elements' errors in proportion.", "The states at the Fermi level are averaged over about 0.1 eV.", "A label such as Ta1 counts that element's sites, in the structure's order.", "The formation energy is relative to bcc Ta, fcc Al and graphite.", "Our list of phases has no other structure of this formula, so none was compared.", "The relaxed crystal is itself among the listed phases, one from the Materials Project."], "structure": {"cell": {"a": 7.762, "c": 5.315}, "sites": [["Ta", "4d", "1/3", "2/3", 0], ["Ta", "6g", 0.2323, 0, 0.25], ["Al", "6g", 0.5914, 0, 0.25], ["C", "2b", 0, 0, 0]], "relaxed_in": "r²SCAN", "before_relaxation": {"source": "a calculated one from the Materials Project", "space_group": "P6_3/mcm", "cell": {"a": 7.799, "c": 5.353}, "sites": [["Ta", "4d", "1/3", "2/3", 0], ["Ta", "6g", 0.2317, 0, 0.25], ["Al", "6g", 0.592, 0, 0.25], ["C", "2b", 0, 0, 0]]}}, "values": {"formation_energy_eV_per_atom": -0.411, "energy_above_hull_meV_per_atom": 42, "cohesive_energy_eV_per_atom": 6.87, "band_gap_eV": 0.0, "states_at_fermi_level_per_eV_per_atom": 0.3, "unenhanced_sommerfeld_coefficient_mJ_per_K2_per_mol_of_atoms": 0.7, "density_g_per_cm3": 11.95, "volume_Å3_per_atom": 15.41, "magnetic_order": "none", "formation_energy_with_spin_orbit_eV_per_atom": -0.421, "band_gap_with_spin_orbit_eV": 0.0, "states_at_fermi_level_with_spin_orbit_per_eV_per_atom": 0.34, "dimensions_of_bonding": 3, "is_polar": false, "nearest_neighbours_Å": {"Ta–C": 2.24, "Ta–Ta": 2.66, "Ta–Al": 2.7}, "neighbours": {"Ta1": "8 Ta (2 at 2.66 and 6 at 3.33 Å) and 6 Al at 2.70 Å", "Ta2": "2 C at 2.24 Å (73° apart), 5 Al (2 at 2.76, 1 at 2.79 and 2 at 2.99 Å) and 10 Ta (2 at 3.12, 4 at 3.21 and 4 at 3.33 Å)", "Al": "9 Ta at 2.70 to 2.99 Å and 2 Al at 3.01 Å", "C": "6 Ta at 2.24 Å [CTa₆ octahedron]"}, "lowest_mixture_of_other_formulas": [{"formula": "Ta3Al2C", "space_group": "P4_132", "share_of_atoms": 0.667, "formation_energy_eV_per_atom": -0.53, "structure_is_from": "the Materials Project"}, {"formula": "Ta2Al", "space_group": "P4_2/mnm", "share_of_atoms": 0.333, "formation_energy_eV_per_atom": -0.302, "structure_is_from": "the Materials Project"}], "energy_above_that_mixture_meV_per_atom": 42}, "notes_on_the_results": {"notes": ["No lower state came from starting with parallel spins.", "It has no gap, as the valence and conduction bands overlap, by at least 0.48 eV.", "With spin–orbit coupling it has no gap, as the valence and conduction bands overlap by at least 0.26 eV. Without it there is none, as they overlap by at least 0.48 eV. The two overlaps come from different k-points, so a change in them needn't all be the coupling's."]}, "run_times": {"relaxation_and_ground_state": ["The learned potential PET-MAD, first guess at the structure, which DFT may not use (18 atoms): 10 s on 4 vCPUs (Intel Xeon).", "r²SCAN single point, 5 runs (18 atoms): from 6 s (175 k-points, light settings) to 18 s (175 k-points, spin-polarised, light settings) on 4 vCPUs, summing to 65 s.", "r²SCAN relaxation (18 atoms, 175 k-points, 5 steps): 20 s on 4 vCPUs (Intel Xeon 6975P-C).", "r²SCAN single point with band energies, 4 runs (18 atoms, 200 k-points): from 15 s (bands at 54 k-points) to 41 s (bands at 237 k-points) on 4 vCPUs, summing to 1.8 min.", "r²SCAN single point with density of states (18 atoms, 96 k-points, 768-point k-mesh for the density of states): 17 s on 4 vCPUs (Intel Xeon 6975P-C).", "r²SCAN+SOC single point with density of states (18 atoms, 96 k-points, 768-point k-mesh for the density of states): 3 s on one H100 GPU.", "r²SCAN+SOC single point with band energies (18 atoms, 96 k-points, bands at 12 k-points): 41 s on 4 vCPUs (Intel Xeon 6975P-C).", "Together these used 18 vCPU-minutes and 3 s of an H100."]}}